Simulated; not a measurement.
{"formula": "Sr2Pt4SnSi3", "space_group": "P-4m2", "property": "optical response and colour of a metal", "method": {"name": "r²SCAN", "program": "dft", "known_error": "In our tests on 21 metals, its reflectance near 633 nm missed the measured one by 4 percentage points in the median, but by 19 to 28 in copper, TiN and AuAl₂, and in an earlier test by 38 in VN."}, "notes": ["The spectrum is that of independent particles, without local fields or spin–orbit coupling. The free electrons' damping isn't calculated, but taken as 0.1 eV. The transitions between bands are smeared by 0.1 eV, and their lifetimes, which would smooth peaks and dips, are left out.", "A reflectance is a flat surface's at normal incidence, and the colour is that of its mirror reflection in daylight. They and ε are means over polarisations. The film is free-standing and has that mean ε, and the sunlight is AM1.5G. The sphere is far smaller than the wavelength, and a value for a range is a mean over photon energy.", "The lowest plasmon is taken as the first energy at which ε₁ rises through zero with an ε₂ under 2, or under 5 if that zero is sharp. The strongest peak of energy loss can lie far higher. Over 8 eV ε₁ often grazes zero, so the plasmon can be many eV wide, and another zero could have counted. Its energy hasn't been tested against measurement."], "values": {"unscreened_plasma_energy_of_free_electrons_eV": 4.71, "least_unscreened_plasma_energy_over_polarisations_eV": 2.86, "polarisation_of_plasmon_and_onset": "across c", "lowest_plasmon_eV": 15.39, "interband_onset_eV": null, "reflectance_percent": {"450 nm": 54, "550 nm": 62, "633 nm": 64, "650 nm": 64}, "permittivity_at_633_nm": {"ε1": -9.6, "ε2": 15}, "interband_ε2": {"0.5 eV": 51, "0.75 eV": 43, "1 eV": 47, "1.25 eV": 27, "1.5 eV": 23, "2 eV": 14, "3 eV": 5.7, "5 eV": 5.9}, "plasmonic_quality_−ε1/ε2_at_633_nm": 0.66, "colour_CIELAB": {"L*": 82, "a*": -1, "b*": 7, "C*": 7}, "sunlight_absorbed_by_an_opaque_piece_percent": 35, "daylight_through_a_10_nm_film_percent": 34, "width_of_hyperbolic_range_eV": 0.0, "absorption_of_a_small_sphere_in_water_um2_per_um3": {"400 to 700 nm": 29, "700 to 1350 nm": 5.0}, "mean_interband_ε2_from_800_to_2500_nm": 37}, "structure": {"cell": {"a": 4.38, "c": 10.133}, "sites": [["Sr", "2g", 0, 0.5, 0.2449], ["Pt", "1a", 0, 0, 0], ["Pt", "1b", 0.5, 0.5, 0], ["Pt", "2g", 0, 0.5, 0.6427], ["Sn", "1c", 0.5, 0.5, 0.5], ["Si", "1d", 0, 0, 0.5], ["Si", "2g", 0, 0.5, 0.8826]], "relaxed_in": "r²SCAN", "starting_structure": "a calculated one from the Alexandria database"}, "ground_state": {"method": "r²SCAN", "program": "dft", "energy_above_hull_meV_per_atom": 59, "magnetic_order": "none"}, "notes_on_the_results": {"notes": ["The free electrons' plasma energy is 4.71 eV (5.4 across c and 2.9 along c). The plasmon is given for light polarised across c, where the crystal conducts best. That polarisation's ε₁ first rises through zero at 3.64 eV, but with an ε₂ of 5.6 that is too damped to count as a plasmon. The lowest zero that is sharp, or has little loss, is the plasmon at 15.39 eV. By axis, the lowest plasmons are: none under 8 eV (a zero at 3.64 eV is too damped) across c and 3.24 eV (a zero at 0.32 eV is too damped) along c.", "Up to 8 eV, the mean ε₂ of the transitions between bands has a local peak of 7.6 at 5.9 eV. For light polarised across c, the ε₂ of the transitions between bands is already over 1 at 0.3 eV, the lowest energy that is looked at, so no onset is given. A clear window, in which it stays under 1 just above the plasmon, is looked for only where the plasmon lies under 5 eV.", "At 633 nm, by axis, ε is −7.0 + 14i across c and −15 + 16i along c. Depending on the polarisation, it reflects 60% across c and 72% along c, a contrast of 12 points.", "Between 0.5 and 5 eV, a small sphere of it in water absorbs with its most prominent peak at 3.03 eV, where its cross-section for each volume is 59 μm² per μm³ and ε is −2.1 + 3.4i for the polarisation that absorbs most. The sphere's plasmon needs ε₁ near −3.5 and a small ε₂.", "From 0.33 eV to 1.02 eV, ε₁ is negative for one polarisation and positive for another, and that is the widest of several such stretches. But to count as hyperbolic it has to be larger in size than ε₂ in both, and no such range is 0.05 eV wide. Within that stretch it comes nearest at 0.84 eV, where ε is −28 + 41i across c and 15 + 59i along c."]}, "run_times": {"this_property": ["r²SCAN single point with independent-particle optics (10 atoms, 294 k-points, 147-point k-mesh for the optics, 150 bands, k·p interpolation between the k-points): 92 s on 4 vCPUs (AMD EPYC)."]}}